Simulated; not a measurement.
{"formula": "La2YZrO", "space_group": "P4/mmm", "property": "orbital make-up of the electronic states", "method": {"name": "r²SCAN+rVV10, with Löwdin's projections of the states", "program": "our DFT code", "known_error": "In our tests on 61 crystals, our DFT code and VASP agreed within 0.05 eV on a centre and 1 point on a share nine times in ten, but another choice of orbitals often changes a share by 10 to 60% of itself, and typically moves a centre by 0.1 eV, or by 0.3 for an early metal's d and 0.7 for a metal's p."}, "notes": ["Our DFT code projects the states on free atoms' orbitals, made orthogonal by Löwdin's method, and our own script averages over energy, so counts and shares are approximate.", "A shell's centre is the mean energy of the middle 80% of its filled states, over all its element's atoms, and its marks are the means around their 10% and 90% points. Its count includes its share of the bonds, so a formally empty shell has one too.", "What a shell has below the lowest energy that is counted, as in the 2s bands of N, O and F, is left out, so its count can be short.", "Energies are from the Fermi level, and states are counted down to −12 eV. A shell may have gaps between its marks, so its centre is a mean and needn't be a level. Weight in a distant band can pull a mark far out, and the centre too.", "Densities of states are of both spins, and are converged to about 5%, except beside narrow peaks and in dips. Those at the Fermi level are averaged over about 0.1 eV, so beside a steep edge they take in its tail.", "The rest of the states lies in shells that aren't named, such as most elements' outer s, or in no orbital, as between the atoms. Most metals' empty p shells aren't projected on, so their neighbours' counts and shares take in part of that weight.", "The d shells of La and Y are wide enough to take in part of the neighbours' states, so their weight in the filled states and at the Fermi level can be too high.", "The f shell of La is empty in the free atom, so its count is mixed in from other states, and its weight in the filled states and at the Fermi level depends much on the projection."], "caution": "The crystal's structure or ground state is in some doubt; see the notes after the results.", "values": {"filled_shells": {"La 5d": {"electrons_per_atom": 2.3, "centre_eV": -1.3, "lower_mark_eV": -4.2, "upper_mark_eV": -0.4}, "La 4f": {"electrons_per_atom": 0.1, "centre_eV": -1.5, "lower_mark_eV": -5.1, "upper_mark_eV": -0.2}, "Y 4d": {"electrons_per_atom": 1.7, "centre_eV": -1.72, "lower_mark_eV": -5.6, "upper_mark_eV": -0.4}, "Zr 4d": {"electrons_per_atom": 2.8, "centre_eV": -0.92, "lower_mark_eV": -1.7, "upper_mark_eV": -0.3}, "O 2p": {"electrons_per_atom": 4.8, "centre_eV": -5.25, "lower_mark_eV": -6.1, "upper_mark_eV": -4.5}}, "states_at_the_fermi_level_per_eV_per_atom": 0.64, "mean_states_per_eV_per_atom_in_ranges_from_the_fermi_level": {"−1.5 to 0 eV": 1.01, "−0.3 to 0 eV": 0.57, "0 to 0.3 eV": 0.72, "0 to 1.5 eV": 1.07}, "shares_at_the_fermi_level_percent": {"La 5d": 40, "Zr 4d": 30, "Y 4d": 14, "La 4f": 5, "the rest": 12}, "states_at_the_fermi_level_per_eV_per_atom_of_its_element": {"La 5d": 0.64, "La 4f": 0.083, "Y 4d": 0.43, "Zr 4d": 0.95, "O 2p": 0.011}}, "structure": {"cell": {"a": 5.223, "c": 4.579}, "sites": [["La", "2e", 0, 0.5, 0.5], ["Y", "1a", 0, 0, 0], ["Zr", "1c", 0.5, 0.5, 0], ["O", "1b", 0, 0, 0.5]], "relaxed_in": "r²SCAN+rVV10", "starting_structure": "a calculated one from the Alexandria database"}, "ground_state": {"method": "r²SCAN+rVV10", "program": "our DFT code", "energy_above_hull_meV_per_atom": 100, "magnetic_order": "antiferromagnetic"}, "notes_on_the_results": {"notes": ["Within 1.5 eV of the Fermi level the density of states, per eV and atom and averaged over about 0.1 eV, is highest (1.48) at −0.80 eV. It stays above half of that from −1.68 to −0.38 eV, which reaches beyond those 1.5 eV. Within 1.5 eV of the Fermi level it is lowest (0.54) at −0.20 eV.", "The remaining notes are on the crystal's structure and ground state.", "Only some starts reach its moments, and DFT often gives such a metal moments that the real one lacks, so this one's may not be real."]}, "run_times": {"this_property": ["Our DFT code, r²SCAN+rVV10 single point with density of states, 2 runs (10 atoms, 200 k-points, 1,134-point k-mesh for the density of states, spin-polarised): 33 to 35 s each on 16 vCPUs (AMD EPYC)."]}}